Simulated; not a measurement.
{"formula": "C26H22CuN4O10", "space_group": "P-1", "property": "band gap and magnetic moments under pressure", "method": {"name": "r²SCAN+rVV10, from cells of slightly less and more volume with the shape and atoms relaxed, at 0 K", "program": "dft", "known_error": "In our tests of r²SCAN on nine mostly stiff crystals without moments, the gap's dE/d ln V was on average 1.0 eV from the measured one and its dE/dP 7 meV per GPa, though a soft crystal's error per GPa can be many times that, and those tests say nothing of a magnet's slopes."}, "notes": ["Its molecules, chains or layers are only weakly bound to one another, so the modulus, and any slope per GPa, is rough.", "The remaining notes are on the crystal's structure and ground state.", "Without a U, the gap in r²SCAN+rVV10 of a compound with moments on an open d shell can be several times too narrow.", "r²SCAN+rVV10 can choose the wrong magnetic order, or give one to a crystal that really has none."], "caution": "The crystal's structure or ground state is in some doubt; see the notes after the results.", "values": {"gap_slope_with_pressure_meV_per_GPa": null, "gap_slope_with_log_volume_eV": null, "least_direct_gap_slope_with_log_volume_eV": 2.29, "log_moment_slope_with_log_volume": null, "hydrostatic_bulk_modulus_GPa": 12.1}, "structure": {"cell": {"a": 6.582, "b": 7.53, "c": 12.65, "alpha": 83.82, "beta": 79.23, "gamma": 81.84}, "sites": [["N", "2i", 0.1886, 0.8193, 0.0782], ["N", "2i", 0.3911, 0.3126, 0.5594], ["H", "2i", 0.0457, 0.2443, 0.7959], ["H", "2i", 0.0804, 0.252, 0.1048], ["H", "2i", 0.0794, 0.1677, 0.5089], ["H", "2i", 0.0937, 0.0081, 0.3435], ["H", "2i", 0.1452, 0.3975, 0.9108], ["H", "2i", 0.186, 0.5338, 0.3008], ["H", "2i", 0.2252, 0.4885, 0.0163], ["H", "2i", 0.2929, 0.7184, 0.6057], ["H", "2i", 0.4172, -0.0175, 0.2075], ["H", "2i", 0.4431, 0.8683, 0.9614], ["H", "2i", 0.4326, 0.5186, 0.7784], ["Cu", "1a", 0, 0, 0], ["C", "2i", 0.1182, 0.7267, 0.1716], ["C", "2i", 0.2293, 0.8651, 0.7958], ["C", "2i", 0.219, 0.1531, 0.4482], ["C", "2i", 0.2284, 0.0651, 0.3563], ["C", "2i", 0.2492, 0.6028, 0.2248], ["C", "2i", 0.2454, 0.3676, 0.9723], ["C", "2i", 0.3914, 0.7893, 0.0354], ["C", "2i", 0.3954, 0.2246, 0.4614], ["C", "2i", 0.418, 0.8696, 0.708], ["C", "2i", 0.4097, 0.0513, 0.2792], ["C", "2i", 0.4245, 0.7826, 0.6155], ["C", "2i", 0.4592, 0.5728, 0.1805], ["C", "2i", 0.4681, 0.3345, 0.9173], ["O", "2i", 0.116, 0.7452, 0.7966], ["O", "2i", 0.1936, 0.2174, 0.0438], ["O", "2i", 0.2053, 0.9836, 0.8631], ["O", "2i", 0.2233, 0.3419, 0.62], ["O", "2i", 0.4444, 0.6474, 0.4237]], "relaxed_in": "r²SCAN+rVV10", "starting_structure": "a measured one from the Crystallography Open Database"}, "ground_state": {"method": "r²SCAN+rVV10", "program": "dft", "energy_above_hull_meV_per_atom": 327, "band_gap_eV": 1.4, "magnetic_order": "ferromagnetic", "kind_of_order_is_decided_in_this_method": false}, "notes_on_the_results": {"notes": ["With 2% less and more volume (steps of 0.02 in ln V), and the shape and atoms relaxed, in the same magnetic order, the pressure changes by +0.26 and −0.22 GPa, which is a bulk modulus of 12.1 GPa. Each 1% of volume changes a by 0.25%, b by 0.40% and c by 0.45%, and the angles too.", "The r²SCAN+rVV10 gap changes by −45 meV when squeezed and by +36 meV when stretched. Those make no single slope, as the bottom of the conduction bands moves to another k-point when stretched. The squeezed side alone gives a dE/d ln V of 2.26 eV and the stretched side 1.82, and neither counts as a result.", "The least direct gap changes by −48 meV when squeezed and by +44 meV when stretched, so its dE/d ln V is 2.29 eV and its dE/dP is −189.2 meV per GPa.", "The moments are too weak for a slope, at 0.019 μB per atom. From the squeezed cell to the stretched one, the integral of the spin density's size is 0.019, 0.019 and 0.019 μB per atom.", "The remaining notes are on the crystal's structure and ground state.", "The magnetic order is undecided, since the lowest states are too close to rank with confidence."]}, "run_times": {"this_property": ["r²SCAN+rVV10 relaxation in a fixed cell, 11 runs (63 atoms, 72 k-points, spin-polarised): from 57 s (1 step) to 5.2 min (8 steps) on 16 vCPUs (AMD EPYC), summing to 36 min.", "r²SCAN+rVV10 single point with band energies, 3 runs (63 atoms, 72 k-points, spin-polarised): from 48 s (bands at 37 k-points) to 73 s (bands at 36 k-points) on 16 vCPUs (AMD EPYC), summing to 2.9 min.", "Together these used 10 vCPU-hours."]}}